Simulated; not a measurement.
{"formula": "Ca7NbSi2N9", "space_group": "P2_1/m", "property": "relaxed structure and formation energy", "method": {"name": "r²SCAN", "program": "dft", "known_error": "On compounds other than oxides and halides in our tests, it missed measured formation enthalpies by 0.06 eV per atom and volumes by 1.6% on average. Its competing phases and elements may have used any of our builds. Put on one zero, their energies agreed within 0.13 meV per atom in nine of ten, but about one magnetic run in fifty ended in another state."}, "notes": ["A learned potential took the relaxation's first steps, and DFT finished it. No distortion of lower symmetry was looked for, except any that an order of spins or orbitals brings, so the crystal may be unstable against one.", "The hull is built from a list of measured and predicted phases of these elements, in the same method. Most of those were relaxed by a learned potential and then loosely by DFT, which in a few left the potential's cell as it was.", "In our tests the cohesive energies of 22 transition metals missed by 0.4 eV per atom on average, and a compound carries its elements' errors in proportion.", "A label such as Ca1 counts that element's sites, in the structure's order.", "Our list of phases has no other structure of this formula, so none was compared.", "The gap in r²SCAN is typically 20 to 30% too narrow, by our tests."], "structure": {"cell": {"a": 6.022, "b": 9.885, "c": 8.964, "beta": 92}, "sites": [["Ca", "2e", 0.0902, 0.25, 0.1987], ["Ca", "4f", 0.0691, 0.5781, 0.1691], ["Ca", "4f", 0.2488, 0.078, 0.5049], ["Ca", "4f", 0.4321, 0.5558, 0.8336], ["Nb", "2e", 0.7204, 0.25, 0.438], ["Si", "2e", 0.324, 0.25, 0.938], ["Si", "2e", 0.5411, 0.25, 0.7223], ["N", "2e", 0.2467, 0.25, 0.7412], ["N", "2e", 0.4431, 0.25, 0.3332], ["N", "2e", 0.62, 0.25, 0.9158], ["N", "4f", 0.1155, 0.5986, 0.6575], ["N", "4f", 0.2327, 0.1007, 0.0181], ["N", "4f", 0.3664, 0.6098, 0.3695]], "relaxed_in": "r²SCAN", "before_relaxation": {"source": "a calculated one from the Materials Project", "space_group": "P2_1/m", "cell": {"a": 6.066, "b": 9.965, "c": 9.024, "beta": 91.97}, "sites": [["Ca", "2e", 0.0907, 0.25, 0.1988], ["Ca", "4f", 0.0698, 0.5779, 0.1691], ["Ca", "4f", 0.2497, 0.0774, 0.5051], ["Ca", "4f", 0.431, 0.5569, 0.8344], ["Nb", "2e", 0.7209, 0.25, 0.4381], ["Si", "2e", 0.3235, 0.25, 0.9379], ["Si", "2e", 0.541, 0.25, 0.7223], ["N", "2e", 0.2463, 0.25, 0.7409], ["N", "2e", 0.4423, 0.25, 0.3327], ["N", "2e", 0.6199, 0.25, 0.9163], ["N", "4f", 0.1144, 0.598, 0.6582], ["N", "4f", 0.2323, 0.1006, 0.0182], ["N", "4f", 0.3661, 0.6094, 0.3689]]}}, "values": {"formation_energy_eV_per_atom": -1.399, "energy_above_hull_meV_per_atom": 0, "cohesive_energy_eV_per_atom": 5.26, "band_gap_eV": 2.41, "gap_is_direct": true, "least_direct_gap_eV": 2.41, "density_g_per_cm3": 3.46, "volume_Å3_per_atom": 14.04, "magnetic_order": "none", "dimensions_of_bonding": 3, "is_polar": false, "nearest_neighbours_Å": {"Si–N": 1.72, "Nb–N": 1.89, "Ca–N": 2.34}, "neighbours": {"Ca1": "5 N (2 at 2.36, 2 at 2.37 and 1 at 2.41 Å) [CaN₅ square pyramid]", "Ca2": "6 N at 2.44 to 2.69 Å", "Ca3": "6 N at 2.34 to 2.72 Å [CaN₆ octahedron, uneven bonds, angles 67 to 111°]", "Ca4": "6 N at 2.42 to 2.98 Å [2 more N at 3.30 to 3.32 Å]", "Nb": "5 N (1 at 1.89, 2 at 2.00 and 2 at 2.29 Å) and 1 Si at 2.80 Å [NbN₅ square pyramid]", "Si1": "4 N (2 at 1.74, 1 at 1.80 and 1 at 1.81 Å) and 1 Si at 2.37 Å [SiN₄ tetrahedron, angles 97 to 116°]", "Si2": "4 N (2 at 1.72, 1 at 1.78 and 1 at 1.79 Å), 1 Si at 2.37 Å and 1 Nb at 2.80 Å [SiN₄ tetrahedron, angles 98 to 113°]", "N1": "2 Si at 1.79 and 1.81 Å (83° apart) and 4 Ca (2 at 2.69 and 2 at 2.72 Å)", "N2 and N4": "1 Nb at 1.89 to 2.00 Å and 5 Ca at 2.36 to 2.61 Å", "N3": "2 Si at 1.78 and 1.80 Å (83° apart) and 4 Ca (2 at 2.66 and 2 at 2.98 Å)", "N5": "1 Si at 1.74 Å and 5 Ca at 2.37 to 2.59 Å", "N6": "1 Si at 1.72 Å, 1 Nb at 2.29 Å and 4 Ca at 2.34 to 2.76 Å"}, "shortest_distances_of_other_pairs_Å": {"Ca–Si": 2.77, "Ca–Nb": 3.15, "Ca–Ca": 3.26}, "lowest_mixture_of_other_formulas": [{"formula": "Ca5Si2N6", "space_group": "C2/c", "share_of_atoms": 0.684, "formation_energy_eV_per_atom": -1.348, "structure_is_from": "the Materials Project"}, {"formula": "Ca2NbN3", "space_group": "Cmc2_1", "share_of_atoms": 0.316, "formation_energy_eV_per_atom": -1.413, "structure_is_from": "our own calculations"}], "energy_above_that_mixture_meV_per_atom": -30}, "notes_on_the_results": {"notes": ["Through its 5 to 6 N, each Ca shares edges with 6 to 8 Ca, 0 to 2 Nb and 1 to 2 Si, and corners with 5 to 8 Ca (Ca–N–Ca 100 to 174°), 1 to 2 Nb and 0 to 3 Si. Through its 5 N, Nb shares edges with 7 Ca and 1 Si, and corners with 9 Ca. Through its 4 N, Si1 shares edges with 5 Ca and 1 Si, and corners with 8 Ca. Through its 4 N, Si2 shares edges with 4 Ca, 1 Nb and 1 Si, and corners with 8 Ca.", "The formation energy is relative to fcc Ca, bcc Nb, diamond Si and N₂ molecules.", "The relaxed crystal is itself among the listed phases, one from the Materials Project, and the Materials Project or the COD lists a sample in its space group.", "No moments survive from a start with parallel spins.", "The band gap is direct, at Γ."]}, "run_times": {"relaxation_and_ground_state": ["The learned potential PET-MAD, first guess at the structure, which DFT may not use (38 atoms): 15 s on 4 vCPUs (Intel Xeon).", "r²SCAN single point, 2 runs (38 atoms): 18 s (24 k-points, spin-polarised) and 18 s (72 k-points) on 16 vCPUs (AMD EPYC).", "r²SCAN relaxation (38 atoms, 24 k-points, 7 steps): 19 s on 16 vCPUs (AMD EPYC).", "r²SCAN single point with band energies, 2 runs (38 atoms, 24 k-points): 15 s (bands at 21 k-points) and 26 s (bands at 74 k-points) on 16 vCPUs (AMD EPYC).", "Together these used 27 vCPU-minutes."]}}